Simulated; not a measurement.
{"formula": "BaSbO2Cl", "space_group": "Cmcm", "property": "point defect", "of": {"defect": "Cl on O's site"}, "method": {"name": "DD-RSH-CAM supercell at one k-point, with the atoms held where r²SCAN left them after a search in PBEsol, and corrected for its size", "program": "VASP 6.6.1, with our DFT code for the band gap and the permittivities, and pydefect 0.10.1 for the correction"}, "notes": ["Charges from +1 to −1 were calculated, in a supercell of 60 atoms whose images lie 11.1 Å apart. There, at one mean-value k-point, away from Γ, VASP relaxed eleven defect structures with PBEsol, and then, with r²SCAN, the best at each charge that the defect held. A relaxation stops, often at its first step in the second functional, once it is predicted to gain under 4 meV more in the first or 8 meV in the second, and that gain is counted. One that runs out of steps may have up to 50 meV left. The size correction (after Kumagai and Oba) uses a static permittivity of 9.1 to 12.3 by axis.", "Only the nearest neighbours are listed, so longer bonds may be left out.", "In our tests on nine oxides of Zn, Cd or main-group metals, DD-RSH-CAM's gap was always wider than the measured one, by 0.7 eV on average. So this gap may be too wide, and levels may lie nearer one edge or both than is given.", "The remaining notes are on the crystal's structure and ground state.", "The gap in r²SCAN is typically 20 to 30% too narrow, by our tests."], "caution": "Some of these results are doubtful; see the notes after them.", "values": {"host_band_gap_eV": 5.08, "stable_charges": [1, -1], "further_charges_may_be_stable": true, "transition_levels": [{"charges": "+1/-1", "above_valence_band_eV": 3.74, "below_conduction_band_eV": 1.34}]}, "structure": {"cell": {"a": 5.88, "b": 12.924, "c": 5.544}, "sites": [["Ba", "4c", 0, 0.1278, 0.25], ["Sb", "4c", 0, 0.4311, 0.25], ["O", "8e", 0.2837, 0, 0], ["Cl", "4c", 0, 0.7518, 0.25]], "relaxed_in": "r²SCAN", "starting_structure": "a measured one from the Crystallography Open Database"}, "ground_state": {"method": "r²SCAN", "program": "our DFT code", "energy_above_hull_meV_per_atom": 0, "magnetic_order": "none"}, "notes_on_the_results": {"notes": ["VASP then ran DD-RSH-CAM on three of the defect's structures and on the perfect cell, with the atoms held. Those are the states that were stable in r²SCAN or might become so, and the hybrid hasn't tested any other charge. The valence-band top is the perfect cell's highest level, moved by r²SCAN's step from its k-point to the true top, and the gap of 5.1 eV is DD-RSH-CAM's by our DFT code. These values leave out spin–orbit coupling, which narrows the ground state's gap by 0.02 eV. DD-RSH-CAM's share of exact exchange falls from 100% at short range to 27% at long range, which is the inverse of the crystal's electronic permittivity, and is half way between at 0.4 Å.", "As the Fermi level rises through the gap, the defect's charge goes from +1 to −1. (+1/−1) lies 3.74 eV above the valence-band top and 1.34 eV below the conduction-band bottom. It takes more than one electron at once, but there the charge 0 lies 0.08 eV higher, so near that a negative U isn't shown.", "Counting from the valence-band top, the study from r²SCAN's energies, in HSE06's gap of 4.0 eV, has (+1/0) at 2.99 eV; (0/−1) at 3.10 eV. That puts (+1/0) 0.99 eV and (0/−1) 0.88 eV below HSE06's conduction-band bottom.", "At a charge of +1, it has 2 Sb at 2.64 Å, 4 O at 2.84 to 2.97 Å and 2 Ba at 2.87 Å, where O had 2 Sb at 2.08 Å, 3 O at 2.54 to 2.77 Å and 2 Ba at 2.73 Å, and lies 0.4 Å off the site. At a charge of −1, it has 1 Sb at 2.54 Å, 2 O at 2.71 to 3.04 Å and 2 Ba at 2.81 to 2.98 Å, where O had 2 Sb at 2.08 Å, 2 Ba at 2.73 Å and 1 O at 2.77 Å (of which 1 Sb is now 3.49 Å away), and lies 1.2 Å off the site.", "At a charge of 0, DD-RSH-CAM leaves a force of 0.9 eV/Å, net of any in the perfect cell, on an atom of a localised state that misses being stable by 0.08 eV, so that state might gain up to some tenths of an eV by relaxing."], "on_the_method": {"known_error": "This sort of defect wasn't checked systematically, but donors' levels deeper than 0.1 eV were 0.4 eV from measured ones on average, and anion vacancies' 0.2 eV."}}, "run_times": {"this_property": ["Our DFT code, r²SCAN DFPT permittivity and Born charges with their ground state (10 atoms, 48 k-points, further k-points of its own for the field's response): 14 s on 16 vCPUs (AMD EPYC).", "Our DFT code, RPA@r²SCAN dielectric matrix at one q-point with its ground state (10 atoms, 4 k-points, 879 empty bands, 150 eV screening cutoff): 29 s on 16 vCPUs (Intel Xeon).", "Our DFT code, DD-RSH-CAM single point (10 atoms, 36 k-points): 45 s on 16 vCPUs (Intel Xeon).", "Our DFT code, DD-RSH-CAM's screened stand-in single point with band energies (10 atoms, 36 k-points, bands at 3 k-points): 38 s on 16 vCPUs (AMD EPYC).", "Our DFT code, r²SCAN single point (10 atoms, 48 k-points): 7 s on 4 vCPUs (AMD EPYC).", "Our DFT code, HSE06 single point with band energies (10 atoms, 36 k-points, bands at 3 k-points): 43 s on 16 vCPUs (AMD EPYC).", "Our DFT code, r²SCAN single point with band energies (10 atoms, 90 k-points, bands at 4 k-points): 10 s on 4 vCPUs (AMD EPYC).", "Our DFT code, r²SCAN DFPT Γ-point phonons, permittivity and Born charges with their ground state (10 atoms, 48 k-points, further k-points of its own for the field's response): 26 s on 16 vCPUs (AMD EPYC).", "pydefect, finite-size charge corrections, 12 runs: 2 to 3 s each on 4 vCPUs, summing to 33 s.", "Its runs, timed or not, include those on the perfect crystal, and the semilocal search for the defect's structures."]}}